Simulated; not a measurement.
{"formula": "Li4GeS4", "space_group": "Pnma", "property": "the gap and the moments in a hybrid functional", "method": {"name": "a hybrid functional, starting from the crystal as relaxed in r²SCAN", "program": "dft", "settings": {"hybrid": "PBE0"}, "run_in": "PBE0", "as_run": ["The DFT code calculated the crystal as relaxed in r²SCAN, with no atom moved, in PBE0, which has 25% exact exchange at every range, with the rest of exchange and correlation from PBE."], "in_general": "Bands and any moments are made self-consistent in the hybrid from the ground state's magnetic order, with atoms held and without spin–orbit coupling. The less a crystal screens, the more exact exchange it needs. In our tests against 125 nonmagnetic solids' measured gaps, HSE06 was mostly nearer where PBE0 gave under 5 eV, which averaged 0.5 too wide. PBE0 was nearer above. Beyond 6.5 eV both fell short. The DFT code gives the levels and the moments, and our own scripts find the band edges among them."}, "notes": ["The DFT code calculated the crystal as relaxed in r²SCAN, with no atom moved, in PBE0, which has 25% exact exchange at every range, with the rest of exchange and correlation from PBE."], "values": {"band_gap_by_PBE0_in_eV": 4.35}, "structure": {"cell": {"a": 14.056, "b": 7.744, "c": 6.172}, "sites": [["Li", "4a", 0, 0, 0], ["Li", "4c", 0.0874, 0.25, 0.3724], ["Li", "8d", 0.1778, 0.5012, 0.8135], ["Ge", "4c", 0.4112, 0.25, 0.851], ["S", "4c", 0.0621, 0.25, 0.7684], ["S", "4c", 0.414, 0.25, 0.2091], ["S", "8d", 0.1563, 0.5141, 0.2186]], "relaxed_in": "r²SCAN", "starting_structure": "a measured one from the Crystallography Open Database"}, "notes_on_the_results": {"notes": ["Band gap (PBE0): 4.35 eV, indirect, from Γ to a point near k = (0, 0, 0.33). The least direct gap is 4.43 eV, at Γ. r²SCAN's own gap is 2.97 eV, and its least direct gap is 3.04 eV. Here k is in the reciprocal axes of the conventional cell."]}, "run_times": {"this_calculation": ["PBE0 single point with band energies (36 atoms, 18 k-points, bands at 7 k-points): 27 s on 32 vCPUs (AMD EPYC)."]}}